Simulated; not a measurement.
{"formula": "MnCo3Ir12", "space_group": "P4/mmm", "property": "magnetocrystalline anisotropy and orbital moments", "method": {"name": "r²SCAN with spin–orbit coupling, in the projected form, by second variation, summed by tetrahedra", "program": "dft", "known_error": "On 20 ferromagnetic metals in our tests, given their measured structures and orders, it had the measured easy direction for 16 and the anisotropy constant within a factor of two for 10, but another order can reverse its sign. r²SCAN has no unique form for spins that can tilt. On 60 random magnets with small cells, in the DFT code but with smearing, older PAW data and coarser k-meshes, the spin–orbit part in its multicollinear form, which we trust less, differed from the projected form's by a median of 21%, and had the other sign for 6. In the projected form, second variation came within 10% of self-consistent runs for 56 of the 58 of those that had both."}, "notes": ["With so heavy an element, second variation can be a third off a self-consistent result.", "The anisotropy is for 0 K, and includes the dipolar energy. We haven't tested the orbital moments against measurements.", "The remaining notes are on the crystal's structure and ground state.", "r²SCAN puts the magnetic metals Cr, Fe and Co too low in energy beside many of their compounds, so one that has been made can seem unstable, most of all where that element is among its competing phases.", "r²SCAN can give a metal moments that are too large, or that the real one lacks, and can choose the wrong order."], "values": {"anisotropy_constant_MJ_per_m3": -15.9, "anisotropy_energy_meV_per_magnetic_atom": -5.4, "easy_plane_at_right_angles_to": "c", "direction_is_clear_of_the_k_point_error": true, "orbital_moments_μB": {"spins along c": {"Mn": 0.079, "Co1": 0.053, "Co2": 0.048, "Ir1": 0.083, "Ir2": 0.017, "Ir3": 0.039, "Ir4": 0.063, "Ir5": 0.002}, "spins along a": {"Mn": 0.082, "Co1": 0.043, "Co2": 0.048, "Ir1": 0.082, "Ir2": 0.012, "Ir3": 0.02, "Ir4": 0.067, "Ir5": 0.006}}}, "structure": {"cell": {"a": 3.793, "c": 15.159}, "sites": [["Mn", "1a", 0, 0, 0], ["Co", "1b", 0, 0, 0.5], ["Co", "2g", 0, 0, 0.2512], ["Ir", "1c", 0.5, 0.5, 0], ["Ir", "1d", 0.5, 0.5, 0.5], ["Ir", "2h", 0.5, 0.5, 0.2508], ["Ir", "4i", 0, 0.5, 0.1271], ["Ir", "4i", 0, 0.5, 0.3758]], "relaxed_in": "r²SCAN", "starting_structure": "a calculated one from the Alexandria database"}, "ground_state": {"method": "r²SCAN", "program": "dft", "energy_above_hull_meV_per_atom": 42, "magnetic_order": "ferrimagnetic", "kind_of_order_is_decided_in_this_method": false}, "notes_on_the_results": {"notes": ["In the calculated order, spins are opposed in all of the Co1–Co2 pairs at 3.77 Å and in none of the Co1–Co1 pairs at 3.79 Å. An element's sites are numbered as they come in the structure. The real crystal's pattern can be another.", "Spin–orbit coupling is added to the collinear state by second variation. In r²SCAN the spin moments within atomic spheres are Mn 3.44, Co1 1.97, Co2 −1.99, Ir1 −0.19, Ir2 0.20, Ir3 −0.26, Ir4 −0.26 μB. The magnetic atoms are taken to be those of Mn, Co1 and Co2.", "The spins lie in the plane at right angles to c. Along c they cost 5.41 meV per magnetic atom more, so K = −15.91 MJ/m³, to within about 0.46 from the k-points and how they are summed.", "In meV per magnetic atom, the energy along a less that along c is made of −5.06 from spin–orbit coupling in second variation with smearing, −0.31 from removing the smearing and −0.04 from the dipolar fields between the atoms (without a sample's shape). Half the change in each element's spin–orbit energy is Mn +0.00, Co +0.43, Ir −4.34. That splits what two elements cause together equally between them, and would add up to the first part if second order were exact.", "Orbital moments are means over a site's atoms, projected on orthogonalised (Löwdin) atomic orbitals, in second variation, and positive where parallel to the atom's spin.", "The dipolar part is summed over the spin density of the run without spin–orbit coupling. It leaves out each atom's field on itself, taking an atom to be all the points that lie nearest to it.", "In its projected form, r²SCAN sees the spin density only along the direction that is being tested, so a tilt of the spins away from that direction has no exchange field.", "The finest k-mesh has 1,600 points. The directions' energies are summed on it by tetrahedra, which have no smearing but converge more slowly with the k-mesh. The density, the spin and orbital moments and the elements' shares have a Gaussian smearing of 0.1 eV. The PAW data and the cutoff, of 627 eV, are the defaults of the DFT code."]}, "run_times": {"this_property": ["r²SCAN single point (16 atoms, 200 k-points, spin-polarised): 20 s on 8 vCPUs (Intel Xeon).", "NumPy and SciPy, dipolar sum over the spin density: 5 s on 8 vCPUs (Intel Xeon).", "r²SCAN single point with force-theorem magnetic anisotropy, continued from the converged state (16 atoms, 200 k-points, 1,600-point k-mesh for the non-self-consistent bands, spin-polarised): 3.2 min on 8 vCPUs (Intel Xeon).", "Together these used 29 vCPU-minutes."]}}